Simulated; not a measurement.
{"formula": "Rb2SbBrCl6", "space_group": "P-1", "property": "orbital make-up of the electronic states", "method": {"name": "r²SCAN+rVV10, with Löwdin's projections of the states", "program": "our DFT code", "known_error": "In our tests on 61 crystals, our DFT code and VASP agreed within 0.05 eV on a centre and 1 point on a share nine times in ten, but another choice of orbitals often changes a share by 10 to 60% of itself, and typically moves a centre by 0.1 eV, or by 0.3 for an early metal's d and 0.7 for a metal's p."}, "notes": ["Our DFT code projects the states on free atoms' orbitals, made orthogonal by Löwdin's method, and our own script averages over energy, so counts and shares are approximate.", "A shell's centre is the mean energy of the middle 80% of its filled states, over all its element's atoms, and its marks are the means around their 10% and 90% points. Its count includes its share of the bonds, so a formally empty shell has one too.", "Energies are from the valence-band top, and states are counted down to −17 eV. A shell may have gaps between its marks, so its centre is a mean and needn't be a level. Weight in a distant band can pull a mark far out, and the centre too.", "The shares of the highest filled and the lowest empty state are means over any states that are degenerate with them. Those within 0.3 eV can differ, since a flatter band nearby can outweigh that state.", "The rest of the states lies in shells that aren't named, such as most elements' outer s, or in no orbital, as between the atoms. Most metals' empty p shells aren't projected on, so their neighbours' counts and shares take in part of that weight.", "These states are calculated without spin–orbit coupling, which would split Br 4p, Rb 4p and Sb 5p."], "caution": "The crystal's structure or ground state is in some doubt; see the notes after the results.", "values": {"filled_shells": {"Rb 4p": {"electrons_per_atom": 6.0, "centre_eV": -9.67, "lower_mark_eV": -9.8, "upper_mark_eV": -9.4}, "Sb 5s": {"electrons_per_atom": 1.3, "centre_eV": -11.11, "lower_mark_eV": -16.6, "upper_mark_eV": -8.0}, "Sb 5p": {"electrons_per_atom": 2.2, "centre_eV": null, "lower_mark_eV": null, "upper_mark_eV": -5.1}, "Br 4p": {"electrons_per_atom": 5.7, "centre_eV": -0.43, "lower_mark_eV": -1.0, "upper_mark_eV": -0.2}, "Cl 3p": {"electrons_per_atom": 5.4, "centre_eV": -2.76, "lower_mark_eV": -5.0, "upper_mark_eV": -1.7}}, "shares_within_0.3_eV_of_the_valence_band_top_percent": {"Br 4p": 90, "Cl 3p": 7, "Sb 5p": 1, "Sb 5s": 1, "the rest": 2}, "shares_within_0.3_eV_of_the_conduction_band_bottom_percent": {"Cl 3p": 59, "Sb 5s": 32, "Br 4p": 5, "the rest": 5}, "shares_of_the_highest_filled_state_percent": {"Br 4p": 89, "Cl 3p": 10, "the rest": 1}, "shares_of_the_lowest_empty_state_percent": {"Cl 3p": 59, "Sb 5s": 32, "the rest": 8}}, "structure": {"cell": {"a": 6.901, "b": 6.998, "c": 7.091, "alpha": 98.59, "beta": 86.23, "gamma": 92.48}, "sites": [["Rb", "1a", 0, 0, 0], ["Rb", "1f", 0.5, 0, 0.5], ["Sb", "1e", 0.5, 0.5, 0], ["Br", "1b", 0, 0, 0.5], ["Cl", "2i", 0.2543, 0.6761, 0.1994], ["Cl", "2i", 0.2687, 0.3898, 0.7663], ["Cl", "2i", 0.4149, 0.2168, 0.1515]], "relaxed_in": "r²SCAN+rVV10", "starting_structure": "a calculated one from the Alexandria database"}, "ground_state": {"method": "r²SCAN+rVV10", "program": "our DFT code", "energy_above_hull_meV_per_atom": 62, "magnetic_order": "none"}, "notes_on_the_results": {"notes": ["Part of Sb 5p lies far down, among the s bands, which pull its lower mark down to −15.5 eV, and can pull its centre too, which comes out at −8.12 eV, so neither is given as a value.", "The highest energy at which Rb 4p holds most of the states is −9.40 eV, and the next band begins 0.15 eV above that.", "The remaining notes are on the crystal's structure and ground state.", "The crystal's relaxation moved far from the starting structure.", "At its size, the gap in r²SCAN+rVV10 is typically 20 to 40% too narrow, by our tests, and can be under half the real one."]}, "run_times": {"this_property": ["Our DFT code, r²SCAN+rVV10 single point with density of states (10 atoms, 5×5×5 k-mesh, 8×8×8 k-mesh for the density of states): 49 s on 16 vCPUs (Intel Xeon)."]}}